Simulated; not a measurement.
{"formula": "BaMn2Sb2", "space_group": "I4/mmm", "property": "sound speeds, the Debye temperature, and rough estimates of the thermal conductivity", "method": {"name": "Christoffel's equation for sound, starting from the crystal as relaxed in MS2", "program": "VASP 6.6.1", "run_in": "MS2", "by_quantity": ["Debye temperature, longitudinal speed of sound, transverse speed of sound: MS2, from the elastic constants"], "in_general": "The elastic constants, from strained cells in the ground state's own method, give the speeds and the Debye temperature. Cahill's model gives the conductivity of a glass, and Slack's formula a rough one for the crystal, with no scattering calculated and the anharmonicity guessed from Poisson's ratio. In our test on 51 measured crystals, with r²SCAN's elastic constants, Slack's was typically off by a factor of 2.6, either way. The ground state's own program gives the stresses. Our own scripts fit the elastic constants to them, and apply the published formulas."}, "values": {"longitudinal_sound_speed_of_a_polycrystal_in_km/s": 3.33, "shear_sound_speed_of_a_polycrystal_in_km/s": 1.86, "Debye_mean_of_the_sound_speeds_in_km/s": 2.05, "highest_sound_speed_in_any_direction_in_km/s": 3.65, "lowest_sound_speed_in_any_direction_in_km/s": 1.52, "acoustic_impedance_of_a_polycrystal_in_MRayl": 20.1, "Debye_temperature_from_the_elastic_constants_in_K": 203, "least_lattice_thermal_conductivity_at_300_K_by_Cahill's_model_in_W/(m_K)": 0.42, "lattice_thermal_conductivity_at_300_K_by_Slack's_formula_in_W/(m_K)": 3.4}, "structure": {"cell": {"a": 4.391, "c": 13.986}, "sites": [["Ba", "2a", 0, 0, 0], ["Mn", "4d", 0, 0.5, 0.25], ["Sb", "4e", 0, 0, 0.3647]], "relaxed_in": "MS2", "starting_structure": "a calculated one from the Materials Project"}, "notes_on_the_results": {"notes": ["Sound, from the elastic constants by VASP's MS2: in a polycrystal 3.33 km/s lengthwise and 1.86 in shear, from a bulk modulus of 39.3 GPa, a shear modulus of 20.8 GPa and a density of 6.04 g/cm³. Its acoustic impedance is 20.1 MRayl.", "The three waves' speeds in km/s are 3.65, 1.97 and 1.88 along a; 2.78, 1.88 and 1.88 along c. Over all directions they range from 1.52 to 3.65.", "Debye temperature: 203 K, from a mean speed of 2.05 km/s, which is over the single crystal's directions and weights the slowest waves most.", "Cahill's model gives 0.42 W/(m K) at 300 K for the conductivity that its lattice would have as a glass, which is roughly the least that it could have.", "Slack's formula gives 3.4 W/(m K) at 300 K, for 5 atoms in the primitive cell and a Grüneisen parameter of 1.63, which is only guessed from Poisson's ratio, 0.27. No scattering of phonons was calculated."]}, "run_times": {"this_calculation": ["The learned potential PET-OMat, finite-difference Hessian to precondition DFT's relaxation, 5 runs (5 atoms): 10 s each on 4 vCPUs (AMD EPYC), summing to 50 s.", "VASP, MS2 relaxation in a fixed cell for the elastic constants, 5 runs (5 atoms, 16×16×16 k-mesh, spin-polarised): from 39 min (3 steps) to 4.4 h (5 steps) on 32 vCPUs (AMD EPYC), summing to 12 h.", "Together these used 390 vCPU-hours."]}}